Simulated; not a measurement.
{"series": "CH2CO* → CH2C* + O*, on the clean faces of conductors", "what_changes": "the face", "about": "These values are gathered from the members' own records, and the series may have further members that aren't given here. A pair of members is compared in the methods that have both. The methods disagree on it if two put it in opposite orders, each by more than any stated margin, and it's otherwise too close to tell if one is within that margin. Signs are counted likewise. A percentage is null where the mean size is within the margin. Agreement between methods doesn't show that they're right.", "quantities": [{"quantity": "the reaction's energy, in eV", "methods_and_checks": ["Plane-wave PAW DFT. rev-vdW-DF2 made the structures and vibrations, from starts that learned potentials proposed, and r²SCAN+rVV10, optB88-vdW and RPBE are single points on those structures. optB88-vdW is close kin to rev-vdW-DF2, so their agreement shows little, and RPBE has no dispersion, so it binds large fragments too weakly. A star marks what is adsorbed. Each fragment is alone in its cell on a clean face, where a film that grows is crowded and rough. Energies are electronic, with no zero-point energy unless they say so. Against 9 binding energies of H, O and small molecules on Ru, Rh and Ir, derived from measurements, the mean absolute error was 0.33 eV (29% of the mean size) in rev-vdW-DF2, 0.49 (43%) in r²SCAN+rVV10, 0.33 (29%) in optB88-vdW and 0.29 (25%) in RPBE. In rev-vdW-DF2, all of them were too strong. RPBE's error is mostly that of NH₃ and two alkanes, which it binds too weakly or not at all. In rev-vdW-DF2, 7 differences between them of over 0.2 eV (0.61 on average) were 25% off, and 100% had the right sign. So rev-vdW-DF2 missed our pass mark (0.2 eV and 25%, with differences under 50% off and 85% right in sign). Trends between faces are barely tested. No measured case had a halogen, a precursor or a large ligand, or was on Mo or a compound."], "members": [{"member": "Co(0001)", "rev-vdW-DF2": -0.74, "r²SCAN+rVV10": -0.65, "optB88-vdW": -0.78, "RPBE": -0.64}, {"member": "Cu(111)", "rev-vdW-DF2": 0.54, "r²SCAN+rVV10": 0.2, "optB88-vdW": 0.56, "RPBE": 0.95}, {"member": "Ir(100)", "rev-vdW-DF2": 0.18, "r²SCAN+rVV10": 0.18, "optB88-vdW": 0.21, "RPBE": 0.14}, {"member": "Ir(111)", "rev-vdW-DF2": -0.23, "r²SCAN+rVV10": -0.27, "optB88-vdW": -0.2, "RPBE": -0.15}, {"member": "Ir(211)", "rev-vdW-DF2": -0.51, "r²SCAN+rVV10": -0.65, "optB88-vdW": -0.45, "RPBE": -0.34}, {"member": "IrSi(011)", "rev-vdW-DF2": 0.86, "r²SCAN+rVV10": 1.06, "optB88-vdW": 0.72, "RPBE": 0.81}, {"member": "Mo(110)", "rev-vdW-DF2": -1.58, "r²SCAN+rVV10": -1.73, "optB88-vdW": -1.56, "RPBE": -1.49}, {"member": "Mo(111)", "rev-vdW-DF2": -1.15, "r²SCAN+rVV10": -1.19, "optB88-vdW": -1.06, "RPBE": -0.78}, {"member": "Mo(321)", "rev-vdW-DF2": -1.61, "r²SCAN+rVV10": -1.76, "optB88-vdW": -1.63, "RPBE": -1.51}, {"member": "Ni(111)", "rev-vdW-DF2": -0.49, "r²SCAN+rVV10": -0.48, "optB88-vdW": -0.53, "RPBE": -0.41}, {"member": "NiSi(010)", "rev-vdW-DF2": -0.83, "r²SCAN+rVV10": -0.87, "optB88-vdW": -0.91, "RPBE": -0.81}, {"member": "Pt(111)", "rev-vdW-DF2": 0.66, "r²SCAN+rVV10": 0.37, "optB88-vdW": 0.77, "RPBE": 1.06}, {"member": "Rh(100)", "rev-vdW-DF2": 0.06, "r²SCAN+rVV10": 0.0, "optB88-vdW": 0.11, "RPBE": 0.13}, {"member": "Rh(111)", "rev-vdW-DF2": -0.28, "r²SCAN+rVV10": -0.36, "optB88-vdW": -0.26, "RPBE": -0.2}, {"member": "Rh(211)", "rev-vdW-DF2": -0.23, "r²SCAN+rVV10": -0.2, "optB88-vdW": -0.22, "RPBE": -0.36}, {"member": "Ru(0001)", "rev-vdW-DF2": -1.09, "r²SCAN+rVV10": -1.22, "optB88-vdW": -1.09, "RPBE": -0.97}, {"member": "Ru(10-11)", "rev-vdW-DF2": -0.86, "r²SCAN+rVV10": -0.91, "optB88-vdW": -0.79, "RPBE": -0.85}, {"member": "Ru(10-15)", "rev-vdW-DF2": -1.12, "r²SCAN+rVV10": -1.17, "optB88-vdW": -1.06, "RPBE": -1.12}, {"member": "W(110)", "rev-vdW-DF2": -1.66, "r²SCAN+rVV10": -1.88, "optB88-vdW": -1.6, "RPBE": -1.57}], "agreement": {"margin": 0.05, "all methods but RPBE": {"on_each_member's_sign": {"agree": 18, "disagree": 0, "too_close_to_tell": 1}, "on_each_pair's_order": {"agree": 156, "disagree": 1, "too_close_to_tell": 14}}, "all methods": {"on_each_member's_sign": {"agree": 18, "disagree": 0, "too_close_to_tell": 1}, "on_each_pair's_order": {"agree": 150, "disagree": 7, "too_close_to_tell": 14}}, "r²SCAN+rVV10 against rev-vdW-DF2": {"on_each_member's_sign": {"agree": 18, "disagree": 0, "too_close_to_tell": 1}, "on_each_pair's_order": {"agree": 159, "disagree": 0, "too_close_to_tell": 12}, "mean_difference": -0.0763, "mean_absolute_difference_as_percent_of_the_mean_size": 14.4, "mean_absolute_difference_in_changes_between_members_as_percent_of_their_mean_size": 15.9}, "optB88-vdW against rev-vdW-DF2": {"on_each_member's_sign": {"agree": 19, "disagree": 0}, "on_each_pair's_order": {"agree": 158, "disagree": 0, "too_close_to_tell": 13}, "mean_difference": 0.0163, "mean_absolute_difference_as_percent_of_the_mean_size": 6.5, "mean_absolute_difference_in_changes_between_members_as_percent_of_their_mean_size": 7.6}, "RPBE against rev-vdW-DF2": {"on_each_member's_sign": {"agree": 19, "disagree": 0}, "on_each_pair's_order": {"agree": 154, "disagree": 4, "too_close_to_tell": 13}, "mean_difference": 0.104, "mean_absolute_difference_as_percent_of_the_mean_size": 16.4, "mean_absolute_difference_in_changes_between_members_as_percent_of_their_mean_size": 17.5}}}, {"quantity": "the barrier, as the rise from the reactants to the highest of them, the top and the products, in eV", "methods_and_checks": ["Plane-wave PAW DFT. rev-vdW-DF2 made the structures and vibrations, from starts that learned potentials proposed, and r²SCAN+rVV10, optB88-vdW and RPBE are single points on those structures. optB88-vdW is close kin to rev-vdW-DF2, so their agreement shows little, and RPBE has no dispersion, so it binds large fragments too weakly. A star marks what is adsorbed. Each fragment is alone in its cell on a clean face, where a film that grows is crowded and rough. Energies are electronic, with no zero-point energy unless they say so. Against 15 barriers of small molecules on Ru, Rh, Ir and NiAl, derived from measurements (three are those of functionals that match molecular beams, one of them RPBE), the mean absolute error was 0.41 eV (46% of the mean size) in rev-vdW-DF2, 0.50 (55%) in r²SCAN+rVV10, 0.35 (39%) in optB88-vdW and 0.16 (18%) in RPBE. On average rev-vdW-DF2 put the 7 from the gas 0.56 eV (77%) too low, the 5 splittings on the surface 0.29 eV (31%) too low and the 3 recombinations 0.28 eV (22%) too high. In rev-vdW-DF2, 29 differences between them of over 0.2 eV (0.87 on average) were 58% off, and 86% had the right sign. So rev-vdW-DF2 missed our pass mark (0.2 eV and 25%, with differences under 50% off and 85% right in sign). RPBE met it. Trends between faces are barely tested. No measured case had a halogen, a precursor or a large ligand, or was on Mo or a silicide."], "members": [{"member": "Co(0001)", "rev-vdW-DF2": 0.83, "r²SCAN+rVV10": 0.75, "optB88-vdW": 0.8, "RPBE": 0.92}, {"member": "Cu(111)", "rev-vdW-DF2": 1.32, "r²SCAN+rVV10": 1.13, "optB88-vdW": 1.33, "RPBE": 1.7}, {"member": "Ir(100)", "rev-vdW-DF2": 0.84, "r²SCAN+rVV10": 0.89, "optB88-vdW": 0.8, "RPBE": 0.83}, {"member": "Ir(111)", "rev-vdW-DF2": 1.32, "r²SCAN+rVV10": 1.44, "optB88-vdW": 1.35, "RPBE": 1.4}, {"member": "Ir(211)", "rev-vdW-DF2": 0.53, "r²SCAN+rVV10": 0.4, "optB88-vdW": 0.63, "RPBE": 1.03}, {"member": "IrSi(011)", "rev-vdW-DF2": 1.5, "r²SCAN+rVV10": 1.56, "optB88-vdW": 1.47, "RPBE": 1.44}, {"member": "Mo(110)", "rev-vdW-DF2": 0.46, "r²SCAN+rVV10": 0.45, "optB88-vdW": 0.46, "RPBE": 0.54}, {"member": "Mo(111)", "rev-vdW-DF2": 0.41, "r²SCAN+rVV10": 0.38, "optB88-vdW": 0.5, "RPBE": 0.77}, {"member": "Mo(321)", "rev-vdW-DF2": 0.34, "r²SCAN+rVV10": 0.38, "optB88-vdW": 0.31, "RPBE": 0.37}, {"member": "Ni(111)", "rev-vdW-DF2": 1.03, "r²SCAN+rVV10": 1.07, "optB88-vdW": 1.0, "RPBE": 1.1}, {"member": "NiSi(010)", "rev-vdW-DF2": 1.48, "r²SCAN+rVV10": 1.64, "optB88-vdW": 1.46, "RPBE": 1.47}, {"member": "Pt(111)", "rev-vdW-DF2": 2.19, "r²SCAN+rVV10": 2.13, "optB88-vdW": 2.29, "RPBE": 2.53}, {"member": "Rh(100)", "rev-vdW-DF2": 1.19, "r²SCAN+rVV10": 1.26, "optB88-vdW": 1.16, "RPBE": 1.2}, {"member": "Rh(111)", "rev-vdW-DF2": 1.32, "r²SCAN+rVV10": 1.4, "optB88-vdW": 1.34, "RPBE": 1.4}, {"member": "Rh(211)", "rev-vdW-DF2": 0.59, "r²SCAN+rVV10": 0.64, "optB88-vdW": 0.58, "RPBE": 0.58}, {"member": "Ru(0001)", "rev-vdW-DF2": 1.0, "r²SCAN+rVV10": 1.1, "optB88-vdW": 1.01, "RPBE": 1.06}, {"member": "Ru(10-11)", "rev-vdW-DF2": 0.81, "r²SCAN+rVV10": 0.84, "optB88-vdW": 0.81, "RPBE": 0.85}, {"member": "Ru(10-15)", "rev-vdW-DF2": 0.4, "r²SCAN+rVV10": 0.47, "optB88-vdW": 0.43, "RPBE": 0.45}, {"member": "W(110)", "rev-vdW-DF2": 0.35, "r²SCAN+rVV10": 0.38, "optB88-vdW": 0.33, "RPBE": 0.35}], "agreement": {"margin": 0.05, "all methods but RPBE": {"on_each_member's_sign": {"agree": 19, "disagree": 0}, "on_each_pair's_order": {"agree": 148, "disagree": 3, "too_close_to_tell": 20}}, "all methods": {"on_each_member's_sign": {"agree": 19, "disagree": 0}, "on_each_pair's_order": {"agree": 138, "disagree": 15, "too_close_to_tell": 18}}, "r²SCAN+rVV10 against rev-vdW-DF2": {"on_each_member's_sign": {"agree": 19, "disagree": 0}, "on_each_pair's_order": {"agree": 149, "disagree": 2, "too_close_to_tell": 20}, "mean_difference": 0.0211, "mean_absolute_difference_as_percent_of_the_mean_size": 7.8, "mean_absolute_difference_in_changes_between_members_as_percent_of_their_mean_size": 16.8}, "optB88-vdW against rev-vdW-DF2": {"on_each_member's_sign": {"agree": 19, "disagree": 0}, "on_each_pair's_order": {"agree": 157, "disagree": 0, "too_close_to_tell": 14}, "mean_difference": 0.00789, "mean_absolute_difference_as_percent_of_the_mean_size": 3.5, "mean_absolute_difference_in_changes_between_members_as_percent_of_their_mean_size": 8.5}, "RPBE against rev-vdW-DF2": {"on_each_member's_sign": {"agree": 19, "disagree": 0}, "on_each_pair's_order": {"agree": 148, "disagree": 7, "too_close_to_tell": 16}, "mean_difference": 0.109, "mean_absolute_difference_as_percent_of_the_mean_size": 12.6, "mean_absolute_difference_in_changes_between_members_as_percent_of_their_mean_size": 28.4}}}]}